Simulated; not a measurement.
{"stack_from_the_bottom_up": "RuAl(110) | 11 atomic planes of Ta-terminated rock-salt TaN(111) | RuAl(110)", "subject": "The electrical resistance and the adhesion of a thin crystalline layer between two conductors, as at the floor of a via in a chip's wiring.", "series": ["Conductors on both sides of 11 atomic planes of Ta-terminated rock-salt TaN(111) (what changes is the conductor, and with it the match of the lattices)", "Films of Ta-terminated rock-salt TaN(111) between two crystals of RuAl(110) (what changes is the film's thickness)"], "method": {"structure": "Plane-wave PAW r²SCAN in our DFT code, at 0 K, with a smooth cutoff centred on 510 eV and no spin–orbit coupling. The slab has 292 atoms and 101 Å², with vacuum beyond it and a dipole correction. Its crystals share one plane lattice, at which each bulk was relaxed along the normal. Each lead's outer planes keep that bulk's spacing, and the upper ones move as one block. The rest was relaxed with 8 k-points in the plane and 0.2 eV of Gaussian smearing, without spin.", "search": "The learned potentials PET-MAD-XS and PET-MAD proposed forms, in 360 relaxations and short anneals. Those varied each crystal's translation and twin, and the number of each lead's atoms at its face (by whole formula units), which come from or go to its bulk. 2 of 2 independent searches ended within 0.01 J/m² of PET-MAD's lowest. r²SCAN relaxed 6 forms, and the lowest that kept both leads' crystals whole is given. The faces, their terminations and orientation, and the repeat were chosen, and not searched. The interfaces were kept sharp, so mixing and reaction weren't tried. A separate search, which let N move, follows the structure.", "resistance": "Landauer transmission at zero bias between two semi-infinite perfect crystals, from plane-wave PAW DFT in our DFT code, in r²SCAN, PBEsol and LAK (the meta-GGA of Lebeda, Aschebrock and Kümmel), all on one structure. The junction's potential comes from a slab of 452 atoms, with about 15 Å or more of each crystal, k-points that span 38 Å or more, a Gaussian smearing of 0.1 eV and no search for lower electronic states. Each crystal's potential comes from a bulk run of its own. The plane waves fade out smoothly around 510 eV in r²SCAN, 480 eV in PBEsol and 570 eV in LAK. The conductance per area, G, is averaged over the electrons' energies at 300 K, with the atoms at rest, and is summed over 50 inequivalent k-points in r²SCAN, on a fixed mesh of 16×6. With G₁ and G₂ the perfect crystals' ballistic conductances, the specific resistance is 1/G − (1/G₁ + 1/G₂)/2, a formula that takes the arriving electrons' directions to be randomised. 1 fΩ m² is 10⁻¹⁵ Ω m².", "adhesion": "The work of adhesion parts two materials. A bare lead is left with a perfect, pure face, for which any atoms come from or go to its bulk, and a film stays on its other side. The stack has the same layers from both ends, so only its upper side was parted. Each half keeps the stack's plane lattice, and was shaken and relaxed by r²SCAN, with no search for reconstructions. The energies are single points with 20 k-points and 0.15 eV of smearing, extrapolated to none, each with a search for lower electronic states, which tries other magnetic orders in r²SCAN only. PBEsol and RPBE use r²SCAN's structures, scaled evenly to their own mean volume of the two leads."}, "checks_and_errors": {"resistance": "This method missed its lab check. On sharp joins of 27 pairs of elemental metals, the main method differed from the resistances measured in cold, mostly sputtered multilayers by a factor of 1.8 on average, with 16 too high, and several off by over threefold. A magnet counted by a quarter of the sum of its two spins' resistances. Without the 4 pairs that mix most in those samples the mean factor was 1.6. Where two pairs' measurements differ by over 75%, it ordered them rightly 83% of the time. Through a layer of h-BN it was many orders of magnitude under the one measurement, whose transferred sheet may not have been in clean contact. We found no usable measurement for a conducting liner, a residue or a compound's join. As a second code, SIESTA with TBtrans repeated 88 of our smaller junctions in PBEsol, on the same structures and by the same formula. Of those, 53 had a liner or residue, and 81 were drawn at random. It gave no result on 2 more. It hadn't finished 2 more. Our DFT code's whole resistance differed from SIESTA's by a median 1.9%, and by at most 17%.", "adhesion": "Works of adhesion missed our lab check, on 12 similar pairs, nearly all with Cu. Clean cells at 0 K differed from the measurements, most of which were made hot, by 99% of their size on average (10 too high).", "our_tests_of_these_stacks": "In 12 stacks, longer leads with refined k-points moved the resistance by under 4%, but by 9% through graphene. In eight, denser k-points moved the work by under 1%. Relaxing 4 Å more of each lead moved the work by up to 3%, and the resistance by up to 4% in six joins and by 5, 9 and 21% through three crystalline films. In 11 such stacks drawn at random, a search of twice the effort from another seed found a form over 0.01 J/m² lower once, by 0.08 J/m². The match matters more: Mo(001) | TiN(001) | Mo(001) had about three times the resistance and twice the adhesion with Mo[100] along TiN[110], atom for atom, as with their cube axes aligned, at 8:9 cells. ", "limits": "The film has no vacancies or grain boundaries, and its atoms are at rest, so it lacks a real film's own resistivity, and its resistance needn't rise with its thickness. A real liner is often amorphous, off its formula or oxidised. A small repeat has no widely spaced misfit dislocations, and fixes the crystals' orientation and strain. The given work keeps TaN's Ta face ideal, both in the stack and bare, though the bare face is only a local minimum. "}, "layers_in_r²SCAN": {"lower RuAl": {"crystal": "CsCl type", "surface_cells": 8, "principal_strains_in_the_plane_percent": [1.4, -1.4], "strain_along_the_normal_percent": -0.1}, "TaN": {"crystal": "rock salt", "surface_cells": 12, "principal_strains_in_the_plane_percent": [3.0, -2.7], "height_from_its_lowest_atom_to_its_highest_A": 13.0, "mean_and_largest_distance_of_an_atom_from_its_crystal's_site_A": [0.58, 0.96], "least_angle_between_its_closest_rows_of_metal_atoms_and_those_of_the_crystal_below_deg": 7}, "upper RuAl": {"crystal": "CsCl type", "surface_cells": 8, "principal_strains_in_the_plane_percent": [1.4, -1.4], "strain_along_the_normal_percent": -0.1, "least_angle_between_its_closest_rows_of_metal_atoms_and_those_of_the_crystal_below_deg": 7}, "atoms_added_to_the_lower_and_the_upper_lead's_perfect_face": [0, 0]}, "resistance": {"by_method": {"r²SCAN": {"specific_resistance_fOhm_m2": 4.48, "conductance_per_fOhm_m2": 0.1915, "perfect_crystal's_ballistic_conductance_per_fOhm_m2": 1.35, "percent_of_channels_reflected": 85.9, "change_in_the_resistance_on_every_other_k_point_percent": -1.8}, "PBEsol": {"specific_resistance_fOhm_m2": 4.19, "conductance_per_fOhm_m2": 0.2031, "perfect_crystal's_ballistic_conductance_per_fOhm_m2": 1.36, "percent_of_channels_reflected": 85.1, "change_in_the_resistance_on_every_other_k_point_percent": -2.2}, "LAK": {"specific_resistance_fOhm_m2": 4.83, "conductance_per_fOhm_m2": 0.1797, "perfect_crystal's_ballistic_conductance_per_fOhm_m2": 1.36, "percent_of_channels_reflected": 86.8, "change_in_the_resistance_on_every_other_k_point_percent": -0.2}}, "range_across_methods_as_percent_of_their_mean": 14.1, "what_it_adds_to_a_via_of_10_by_10_nm_in_r²SCAN_ohm": 44.8}, "adhesion": {"TaN | upper RuAl": {"work_of_adhesion_J_m2": {"r²SCAN": 5.21, "PBEsol": 5.3, "RPBE": 4.47}, "work_functions_of_the_parted_faces_in_r²SCAN_eV": {"lower half": 4.86, "upper half": 4.81}}}, "other_low_forms": [{"r²SCAN_energy_over_the_given_form_J_m2": 0.016, "r²SCAN_specific_resistance_fOhm_m2": 5.62}], "with_copper_for_comparison": {"Cu(111) | 11 atomic planes of Ta-terminated rock-salt TaN(111) | Cu(111)": {"specific_resistance_fOhm_m2": {"r²SCAN": 3.07, "PBEsol": 2.88, "LAK": 3.14}, "work_of_adhesion_J_m2": {"r²SCAN": 4.03, "PBEsol": 4.28, "RPBE": 3.31}, "notes": ["These values are for the TaN's ideal Ta face. The lowest form that we found with N moved out from beneath such a face (3 N at the lower face and 3 N at the upper face, where each plane has 9 sites) is 0.44 J/m² lower in r²SCAN (6% of the two interfaces' summed works). Single points by PBEsol put it 0.01 higher. Its resistance in fΩ m² is 3.6 in r²SCAN, 3.09 in PBEsol and 3.86 in LAK. Parting that form where it has such N takes 2.41 J/m² in r²SCAN, counted to bare TaN that keeps the moved N, and not to the ideal bare face, which mostly lies higher."]}}, "bonds_and_charges_in_r²SCAN": {"lower RuAl | TaN": {"spacing_of_the_two_first_layers_A": 2.28, "their_ranges_of_heights_A": [0.38, 0.13], "pairs_of_the_two_materials": {"Al-N": {"shortest_A": 3.58}, "Al-Ta": {"shortest_A": 2.73, "within_3.19_A": {"per_nm2": 15.9, "mean_A": 2.94}}, "Ru-N": {"shortest_A": 3.38}, "Ru-Ta": {"shortest_A": 2.46, "within_3.48_A": {"per_nm2": 23.8, "mean_A": 2.88}}}, "atoms_at_the_interface": {"lower RuAl": {"Al": {"atoms": 8, "mean_bader_charge_e": 1.91, "mean_hirshfeld_moment_muB": 0.0}, "Ru": {"atoms": 8, "mean_bader_charge_e": -2.03, "mean_hirshfeld_moment_muB": 0.01}}, "TaN": {"Ta": {"atoms": 12, "mean_bader_charge_e": 1.22, "mean_hirshfeld_moment_muB": 0.0}}}}, "TaN | upper RuAl": {"spacing_of_the_two_first_layers_A": 2.28, "their_ranges_of_heights_A": [0.1, 0.36], "pairs_of_the_two_materials": {"N-Al": {"shortest_A": 3.63}, "N-Ru": {"shortest_A": 3.5}, "Ta-Al": {"shortest_A": 2.73, "within_3.19_A": {"per_nm2": 13.9, "mean_A": 2.91}}, "Ta-Ru": {"shortest_A": 2.47, "within_3.48_A": {"per_nm2": 21.9, "mean_A": 2.84}}}, "atoms_at_the_interface": {"TaN": {"Ta": {"atoms": 12, "mean_bader_charge_e": 1.24, "mean_hirshfeld_moment_muB": 0.0}}, "upper RuAl": {"Al": {"atoms": 8, "mean_bader_charge_e": 1.91, "mean_hirshfeld_moment_muB": 0.0}, "Ru": {"atoms": 8, "mean_bader_charge_e": -2.03, "mean_hirshfeld_moment_muB": 0.0}}}}, "the leads' deeper relaxed planes": {"lower RuAl": {"Al": {"atoms": 16, "mean_bader_charge_e": 2.09, "mean_hirshfeld_moment_muB": 0.0}, "Ru": {"atoms": 16, "mean_bader_charge_e": -2.27, "mean_hirshfeld_moment_muB": 0.04}}, "upper RuAl": {"Al": {"atoms": 16, "mean_bader_charge_e": 2.09, "mean_hirshfeld_moment_muB": 0.0}, "Ru": {"atoms": 16, "mean_bader_charge_e": -2.28, "mean_hirshfeld_moment_muB": 0.04}}}, "net_bader_charge_e_per_nm2": {"lower RuAl": -3.8, "TaN": 7.7, "upper RuAl": -3.9}}, "notes": ["These values are for the TaN's ideal Ta face. The lowest form that we found with N moved out from beneath such a face (1 N at the lower face and 1 N at the upper face, where each plane has 12 sites) is 0.02 J/m² higher in r²SCAN (0.2% of the two interfaces' summed works). Single points by PBEsol put it lower.", "The TaN is partly rebuilt, with its atoms 0.6 Å from its crystal's sites on average, and up to 1.0 Å.", "In DFT's relaxation some atoms moved beyond the bounds that the search had kept, so a layer is partly rebuilt or mixed.", "r²SCAN found moments of up to 0.3 μB in the stack, 0.3 μB in the lower half and 0.4 μB in the upper half, counting the slab's far faces. The other methods' single points lost them, so those moments may be an artefact of r²SCAN."], "structure": {"about": "The relaxed slab. Its first 32 atoms and its next 32 are perfect crystal, which the lower and the upper lead continue.", "cell_A": [[6.05, 0.0, 0.0], [0.0, 16.6345, 0.0], [0.0, 0.0, 48.0]], "atoms_A": [["Al", 1.512, 10.397, 8.607], ["Al", 1.512, 14.555, 8.607], ["Al", 1.512, 2.079, 8.607], ["Al", 1.512, 6.238, 8.607], ["Al", 4.537, 10.397, 8.607], ["Al", 4.537, 14.555, 8.607], ["Al", 4.537, 2.079, 8.607], ["Al", 4.537, 6.238, 8.607], ["Ru", 0.0, 8.317, 8.607], ["Ru", 0.0, 12.476, 8.607], ["Ru", 0.0, 0.0, 8.607], ["Ru", 0.0, 4.159, 8.607], ["Ru", 3.025, 8.317, 8.607], ["Ru", 3.025, 12.476, 8.607], ["Ru", 3.025, 0.0, 8.607], ["Ru", 3.025, 4.159, 8.607], ["Al", 1.512, 8.317, 6.5], ["Al", 1.512, 12.476, 6.5], ["Al", 1.512, 0.0, 6.5], ["Al", 1.512, 4.159, 6.5], ["Al", 4.537, 8.317, 6.5], ["Al", 4.537, 12.476, 6.5], ["Al", 4.537, 0.0, 6.5], ["Al", 4.537, 4.159, 6.5], ["Ru", 0.0, 6.238, 6.5], ["Ru", 0.0, 10.397, 6.5], ["Ru", 0.0, 14.555, 6.5], ["Ru", 0.0, 2.079, 6.5], ["Ru", 3.025, 6.238, 6.5], ["Ru", 3.025, 10.397, 6.5], ["Ru", 3.025, 14.555, 6.5], ["Ru", 3.025, 2.079, 6.5], ["Ru", 0.109, 4.355, 38.754], ["Ru", 0.109, 0.196, 38.754], ["Ru", 0.109, 12.672, 38.754], ["Ru", 0.109, 8.513, 38.754], ["Ru", 3.134, 4.355, 38.754], ["Ru", 3.134, 0.196, 38.754], ["Ru", 3.134, 12.672, 38.754], ["Ru", 3.134, 8.513, 38.754], ["Al", 4.647, 2.275, 38.754], ["Al", 4.647, 14.751, 38.754], ["Al", 4.647, 10.593, 38.754], ["Al", 4.647, 6.434, 38.754], ["Al", 1.622, 2.275, 38.754], ["Al", 1.622, 14.751, 38.754], ["Al", 1.622, 10.593, 38.754], ["Al", 1.622, 6.434, 38.754], ["Ru", 0.109, 2.275, 40.86], ["Ru", 0.109, 14.751, 40.86], ["Ru", 0.109, 10.593, 40.86], ["Ru", 0.109, 6.434, 40.86], ["Ru", 3.134, 2.275, 40.86], ["Ru", 3.134, 14.751, 40.86], ["Ru", 3.134, 10.593, 40.86], ["Ru", 3.134, 6.434, 40.86], ["Al", 4.647, 0.196, 40.86], ["Al", 4.647, 12.672, 40.86], ["Al", 4.647, 8.513, 40.86], ["Al", 4.647, 4.355, 40.86], ["Al", 1.622, 0.196, 40.86], ["Al", 1.622, 12.672, 40.86], ["Al", 1.622, 8.513, 40.86], ["Al", 1.622, 4.355, 40.86], ["Al", 1.313, 16.591, 14.855], ["Al", 1.744, 4.178, 14.802], ["Al", 1.696, 8.312, 14.777], ["Al", 1.277, 12.555, 14.848], ["Al", 4.338, 16.591, 14.855], ["Al", 4.769, 4.178, 14.802], ["Al", 4.721, 8.312, 14.777], ["Al", 4.302, 12.555, 14.848], ["Ru", 5.743, 14.562, 15.104], ["Ru", 0.015, 2.072, 15.159], ["Ru", 0.38, 6.242, 15.062], ["Ru", 5.956, 10.443, 15.161], ["Ru", 2.718, 14.562, 15.104], ["Ru", 3.04, 2.072, 15.159], ["Ru", 3.405, 6.242, 15.063], ["Ru", 2.931, 10.443, 15.161], ["Al", 1.4, 14.559, 12.81], ["Al", 1.517, 2.074, 12.856], ["Al", 1.629, 6.235, 12.757], ["Al", 1.484, 10.413, 12.852], ["Al", 4.425, 14.559, 12.81], ["Al", 4.542, 2.074, 12.856], ["Al", 4.654, 6.235, 12.757], ["Al", 4.509, 10.413, 12.852], ["Ru", 5.947, 12.484, 12.835], ["Ru", 5.965, -0.007, 12.836], ["Ru", 0.1, 4.167, 12.81], ["Ru", 0.078, 8.312, 12.798], ["Ru", 2.922, 12.484, 12.835], ["Ru", 2.94, -0.007, 12.836], ["Ru", 3.125, 4.167, 12.81], ["Ru", 3.103, 8.313, 12.798], ["Al", 1.473, 12.475, 10.706], ["Al", 1.481, 0.002, 10.708], ["Al", 1.549, 4.15, 10.692], ["Al", 1.542, 8.322, 10.684], ["Al", 4.498, 12.475, 10.706], ["Al", 4.506, 0.002, 10.708], ["Al", 4.574, 4.15, 10.692], ["Al", 4.567, 8.322, 10.684], ["Ru", 6.042, 10.398, 10.722], ["Ru", 6.003, 14.555, 10.702], ["Ru", 0.004, 2.077, 10.722], ["Ru", 0.047, 6.234, 10.682], ["Ru", 3.017, 10.398, 10.722], ["Ru", 2.978, 14.555, 10.702], ["Ru", 3.029, 2.077, 10.722], ["Ru", 3.072, 6.234, 10.682], ["Ta", 5.452, 0.569, 17.295], ["Ta", 2.427, 0.569, 17.295], ["Ta", 0.745, 3.392, 17.248], ["Ta", 3.77, 3.392, 17.248], ["Ta", 2.153, 6.108, 17.173], ["Ta", 5.178, 6.108, 17.173], ["Ta", 3.774, 9.035, 17.236], ["Ta", 0.749, 9.035, 17.236], ["Ta", 5.478, 11.866, 17.23], ["Ta", 2.453, 11.866, 17.23], ["Ta", 0.982, 14.605, 17.302], ["Ta", 4.007, 14.605, 17.302], ["N", 5.305, 2.391, 18.438], ["N", 2.28, 2.391, 18.438], ["N", 0.683, 5.322, 18.547], ["N", 3.708, 5.322, 18.547], ["N", 2.263, 7.907, 18.29], ["N", 5.288, 7.907, 18.289], ["N", 3.951, 11.1, 18.538], ["N", 0.926, 11.1, 18.538], ["N", 5.488, 13.631, 18.569], ["N", 2.463, 13.631, 18.569], ["N", 0.855, 16.455, 18.759], ["N", 3.88, 16.455, 18.759], ["Ta", 0.803, 1.871, 19.918], ["Ta", 3.828, 1.871, 19.918], ["Ta", 2.24, 4.274, 19.729], ["Ta", 5.265, 4.274, 19.729], ["Ta", 3.772, 7.31, 19.734], ["Ta", 0.746, 7.31, 19.734], ["Ta", 5.431, 9.878, 19.535], ["Ta", 2.406, 9.878, 19.535], ["Ta", 0.918, 12.903, 19.965], ["Ta", 3.943, 12.903, 19.965], ["Ta", 2.334, 15.391, 19.962], ["Ta", 5.359, 15.391, 19.962], ["N", 0.738, 3.81, 21.216], ["N", 3.763, 3.81, 21.216], ["N", 2.26, 6.208, 20.829], ["N", 5.285, 6.208, 20.829], ["N", 3.91, 9.216, 20.958], ["N", 0.885, 9.216, 20.958], ["N", 5.445, 11.592, 20.841], ["N", 2.42, 11.592, 20.841], ["N", 0.812, 15.215, 21.532], ["N", 3.837, 15.215, 21.532], ["N", 2.305, 0.84, 21.062], ["N", 5.33, 0.84, 21.062], ["Ta", 2.28, 2.796, 22.413], ["Ta", 5.305, 2.796, 22.413], ["Ta", 3.796, 5.787, 22.34], ["Ta", 0.771, 5.787, 22.34], ["Ta", 5.406, 8.183, 22.16], ["Ta", 2.381, 8.183, 22.16], ["Ta", 0.895, 11.293, 22.37], ["Ta", 3.92, 11.293, 22.37], ["Ta", 2.32, 13.996, 22.5], ["Ta", 5.345, 13.996, 22.5], ["Ta", 3.81, 0.41, 22.588], ["Ta", 0.785, 0.41, 22.588], ["N", 2.281, 4.73, 23.483], ["N", 5.306, 4.73, 23.483], ["N", 3.895, 7.735, 23.647], ["N", 0.87, 7.735, 23.647], ["N", 5.424, 10.023, 23.264], ["N", 2.399, 10.023, 23.264], ["N", 0.807, 13.718, 24.053], ["N", 3.832, 13.718, 24.053], ["N", 2.298, 16.019, 23.736], ["N", 5.323, 16.019, 23.736], ["N", 3.788, 2.442, 23.946], ["N", 0.763, 2.442, 23.946], ["Ta", 3.802, 4.362, 25.018], ["Ta", 0.777, 4.362, 25.018], ["Ta", 5.393, 6.728, 24.82], ["Ta", 2.368, 6.728, 24.82], ["Ta", 0.887, 9.768, 24.832], ["Ta", 3.912, 9.768, 24.832], ["Ta", 2.322, 12.443, 24.941], ["Ta", 5.347, 12.443, 24.941], ["Ta", 3.805, 15.522, 25.189], ["Ta", 0.78, 15.522, 25.189], ["Ta", 5.3, 1.347, 25.036], ["Ta", 2.275, 1.347, 25.036], ["N", 3.907, 6.301, 26.359], ["N", 0.882, 6.301, 26.359], ["N", 5.432, 8.567, 25.832], ["N", 2.407, 8.567, 25.832], ["N", 0.817, 12.119, 26.466], ["N", 3.842, 12.119, 26.466], ["N", 2.297, 14.442, 26.325], ["N", 5.322, 14.442, 26.325], ["N", 3.773, 0.995, 26.553], ["N", 0.748, 0.994, 26.553], ["N", 5.299, 3.372, 26.294], ["N", 2.274, 3.372, 26.294], ["Ta", 5.427, 5.293, 27.505], ["Ta", 2.402, 5.293, 27.505], ["Ta", 0.898, 8.425, 27.395], ["Ta", 3.923, 8.425, 27.395], ["Ta", 2.333, 10.867, 27.383], ["Ta", 5.358, 10.867, 27.383], ["Ta", 3.809, 13.842, 27.738], ["Ta", 0.784, 13.842, 27.738], ["Ta", 5.277, 16.416, 27.509], ["Ta", 2.252, 16.416, 27.509], ["Ta", 0.75, 2.796, 27.786], ["Ta", 3.775, 2.796, 27.786], ["N", 5.483, 7.374, 28.64], ["N", 2.458, 7.374, 28.64], ["N", 0.872, 10.167, 28.825], ["N", 3.897, 10.167, 28.825], ["N", 2.302, 12.704, 28.78], ["N", 5.327, 12.704, 28.78], ["N", 3.722, 15.752, 28.927], ["N", 0.697, 15.752, 28.927], ["N", 5.267, 1.664, 28.867], ["N", 2.242, 1.664, 28.867], ["N", 0.894, 4.786, 28.988], ["N", 3.919, 4.786, 28.988], ["Ta", 0.991, 6.584, 30.073], ["Ta", 4.016, 6.584, 30.072], ["Ta", 2.433, 9.215, 30.084], ["Ta", 5.458, 9.215, 30.084], ["Ta", 3.781, 11.993, 30.13], ["Ta", 0.756, 11.993, 30.13], ["Ta", 5.202, 14.678, 30.119], ["Ta", 2.177, 14.678, 30.119], ["Ta", 0.717, 0.88, 30.174], ["Ta", 3.742, 0.88, 30.174], ["Ta", 2.41, 3.683, 30.075], ["Ta", 5.435, 3.683, 30.075], ["Al", 4.842, 12.697, 32.557], ["Al", 4.402, 8.472, 32.534], ["Al", 4.456, 4.381, 32.551], ["Al", 4.884, 0.125, 32.536], ["Al", 1.817, 12.697, 32.557], ["Al", 1.377, 8.472, 32.534], ["Al", 1.431, 4.381, 32.551], ["Al", 1.859, 0.125, 32.536], ["Ru", 0.423, 14.731, 32.305], ["Ru", 0.051, 10.564, 32.201], ["Ru", 5.779, 6.437, 32.197], ["Ru", 0.171, 2.258, 32.213], ["Ru", 3.448, 14.731, 32.305], ["Ru", 3.076, 10.564, 32.201], ["Ru", 2.754, 6.437, 32.197], ["Ru", 3.196, 2.258, 32.213], ["Al", 4.759, 14.75, 34.577], ["Al", 4.628, 10.584, 34.511], ["Al", 4.535, 6.439, 34.566], ["Al", 4.667, 2.275, 34.507], ["Al", 1.734, 14.75, 34.577], ["Al", 1.603, 10.584, 34.511], ["Al", 1.51, 6.439, 34.566], ["Al", 1.642, 2.275, 34.507], ["Ru", 0.211, 0.195, 34.542], ["Ru", 0.192, 12.671, 34.554], ["Ru", 0.001, 8.497, 34.534], ["Ru", 0.025, 4.375, 34.541], ["Ru", 3.236, 0.195, 34.542], ["Ru", 3.217, 12.671, 34.554], ["Ru", 3.026, 8.497, 34.534], ["Ru", 3.05, 4.375, 34.541], ["Al", 4.685, 0.203, 36.662], ["Al", 4.677, 12.665, 36.669], ["Al", 4.607, 8.516, 36.662], ["Al", 4.616, 4.356, 36.666], ["Al", 1.66, 0.203, 36.662], ["Al", 1.652, 12.665, 36.669], ["Al", 1.582, 8.516, 36.662], ["Al", 1.591, 4.356, 36.666], ["Ru", 0.114, 2.284, 36.637], ["Ru", 0.156, 14.752, 36.67], ["Ru", 0.102, 10.586, 36.639], ["Ru", 0.063, 6.439, 36.666], ["Ru", 3.139, 2.284, 36.637], ["Ru", 3.181, 14.752, 36.67], ["Ru", 3.127, 10.586, 36.639], ["Ru", 3.088, 6.439, 36.666]]}, "forms_with_N_moved_into_an_interface": {"method": "A separate search moved N from the plane just beneath either Ta face into the interface, and left vacancies. An N counts as moved if it ends beyond the outer Ta plane's mean height. In 270 relaxations, the learned potentials PET-MAD-XS and PET-MAD varied how many moved, their places and the crystals' translation. r²SCAN relaxed their lowest form for 3 counts of moved N. The share between the two faces is the potentials' choice, and an energy covers both. N wasn't taken from deeper planes or dissolved in a neighbour, so a lower form may well exist, and no barrier was calculated. The single points, transmissions and partings are made as for the given form, and the last two only where this one is lower.", "r²SCAN_energy_over_the_lowest_ideal_form_on_the_relaxations'_k_points_J_m2": {"0 N at the lower face and 1 at the upper": 0.06, "1 N at the lower face and 1 at the upper": 0.02, "2 N at the lower face and 1 at the upper": 0.18}, "the_lowest": {"form": "At lower RuAl | TaN, 1 N, for a plane's 12, lies 1.0 Å beyond the mean height of the TaN's outer Ta plane, and 1.9 Å from the nearest atom (Al) of the other material. At TaN | upper RuAl, 1 N, for a plane's 12, lies 1.0 Å beyond the mean height of the TaN's outer Ta plane, and 2.0 Å from the nearest atom (Al) of the other material.", "single_point_energy_over_the_given_form_J_m2": {"r²SCAN": 0.02, "PBEsol": -0.03, "RPBE": 0.0}, "notes": ["r²SCAN gives this form or the given one moments, in separate searches, so part of their difference may be one of magnetic state."]}}, "run_times": ["r²SCAN relaxation of a bulk crystal, in our DFT code (2 atoms): 8 s on 16 vCPUs (AMD EPYC).", "r²SCAN relaxation of a bulk crystal, in our DFT code (2 atoms): 6 s on 8 vCPUs (AMD EPYC).", "r²SCAN relaxation of the bulk crystals on their common plane lattice, in our DFT code (2 atoms): 88 s on 16 vCPUs (AMD EPYC).", "search for the stack's forms with the learned potentials PET-MAD-XS and PET-MAD, 2 runs (292 atoms): 1,790 to 1,840 s each on 16 vCPUs (AMD EPYC, Intel Xeon).", "r²SCAN relaxation of the stack, in our DFT code, 9 runs (290 to 292 atoms): 52 to 444 s each on one H100.", "r²SCAN relaxation of the stack, in our DFT code, which ended unfinished (292 atoms): 459 s on one H100.", "r²SCAN single point of a strained bulk crystal, in our DFT code (2 atoms): 46 s on 16 vCPUs (AMD EPYC).", "r²SCAN single point, in our DFT code, 5 runs (80 to 292 atoms): 122 to 654 s each on one H100.", "r²SCAN relaxation of one of the parted halves, in our DFT code (212 atoms): 58 s on one H100.", "PBEsol relaxation of a bulk crystal, in our DFT code (2 atoms): 12 s on 16 vCPUs (AMD EPYC).", "PBEsol single point, in our DFT code, 4 runs (80 to 292 atoms): 19 to 102 s each on one H100.", "RPBE relaxation of a bulk crystal, in our DFT code (2 atoms): 10 s on 16 vCPUs (AMD EPYC).", "RPBE single point, in our DFT code, 4 runs (80 to 292 atoms): 25 to 108 s each on one H100.", "r²SCAN relaxation of one of the parted halves, in our DFT code (80 atoms): 208 s on 16 vCPUs (Intel Xeon).", "r²SCAN single point, in our DFT code, in which at least one calculation stopped for want of memory: 347 s on 16 vCPUs (AMD EPYC 9R45).", "r²SCAN transmission in our DFT code, 2 runs (452 atoms): 288 to 324 s each on one H100.", "PBEsol transmission in our DFT code (452 atoms): 242 s on one H100.", "LAK transmission in our DFT code (452 atoms): 338 s on one H100.", "search for forms with N moved into an interface with the learned potentials PET-MAD-XS and PET-MAD (292 atoms): 1,190 s on 16 vCPUs (Intel Xeon)."]}